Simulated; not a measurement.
{"formula": "ZnSn(BO3)2", "space_group": "R-3", "property": "Bader charges", "method": {"name": "r²SCAN, with Bader's analysis of the density", "program": "our DFT code", "known_error": "In our tests on over 100 crystals, our DFT code's and VASP's mean charges of an element differed by 0.01 e in the median, and by about 0.3 e at most, in perchlorates, where our DFT code's match a calculation with all the electrons."}, "notes": ["A Bader charge is not an oxidation state: in a salt it's usually smaller, and in an alloy it also counts how the atoms share the space.", "Our own script averages the atoms' charges, and gives any maximum of the density on a bond between two like atoms of a non-metal or metalloid to those atoms.", "The values leave out spin–orbit coupling.", "The remaining notes are on the crystal's structure and ground state.", "The gap in r²SCAN is typically 20 to 30% too narrow, by our tests."], "values": {"mean_charges_e": {"Zn": 1.45, "Sn": 2.65, "B": 2.42, "O": -1.49}, "mean_basin_volumes_Å3": {"Zn": 8.8, "Sn": 9.7, "B": 1.5, "O": 12.5}}, "structure": {"cell": {"a": 4.727, "c": 14.937}, "sites": [["Zn", "3a", 0, 0, 0], ["Sn", "3b", 0, 0, 0.5], ["B", "6c", 0, 0, 0.2484], ["O", "18f", 0.0047, 0.2935, 0.2483]], "relaxed_in": "r²SCAN", "starting_structure": "a calculated one, made by putting other elements into a structure from the Materials Project or the Crystallography Open Database and relaxing it with the learned potential PET-OMat"}, "ground_state": {"method": "r²SCAN", "program": "our DFT code", "energy_above_hull_meV_per_atom": 12, "magnetic_order": "none"}, "run_times": {"this_property": ["Our DFT code, r²SCAN single point with Bader charges (10 atoms, 448 k-points): 14 s on 4 vCPUs (AMD EPYC)."]}}